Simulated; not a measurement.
{"formula": "NbMn4Ir", "space_group": "F-43m", "property": "Bader charges", "method": {"name": "r²SCAN, with Bader's analysis of the density", "program": "our DFT code", "known_error": "In our tests on over 100 crystals, our DFT code's and VASP's mean charges of an element differed by 0.01 e in the median, and by about 0.3 e at most, in perchlorates, where our DFT code's match a calculation with all the electrons."}, "notes": ["A Bader charge is not an oxidation state: in a salt it's usually smaller, and in an alloy it also counts how the atoms share the space.", "Our own script averages the atoms' charges, and gives any maximum of the density on a bond between two like atoms of a non-metal or metalloid to those atoms.", "Electrons between the atoms, as in an electride, count as an atom's unless the density has a maximum there.", "The values leave out spin–orbit coupling.", "The remaining notes are on the crystal's structure and ground state.", "r²SCAN can give a metal moments that are too large, or that the real one lacks, and can choose the wrong order."], "caution": "The crystal's structure or ground state is in some doubt; see the notes after the results.", "structure": {"cell": {"a": 6.915}, "sites": [["Nb", "4a", 0, 0, 0], ["Mn", "16e", 0.6234, 0.6234, 0.6234], ["Ir", "4c", 0.25, 0.25, 0.25]], "relaxed_in": "r²SCAN", "starting_structure": "a calculated one from the Alexandria database"}, "values": {"mean_charges_e": {"Nb": 1.11, "Mn": 0.08, "Ir": -1.44}, "mean_basin_volumes_Å3": {"Nb": 14.3, "Mn": 11.7, "Ir": 21.5}}, "ground_state": {"method": "r²SCAN", "program": "our DFT code", "energy_above_hull_meV_per_atom": 181, "magnetic_order": "antiferromagnetic"}, "notes_on_the_results": {"notes": ["The remaining notes are on the crystal's structure and ground state.", "In its magnetic order, a distortion strains the crystal by up to 1.4% and shifts atoms by up to 0.05 Å, which is averaged out in the structure that is given."]}, "run_times": {"this_property": ["Our DFT code, r²SCAN single point with Bader charges (12 atoms, 512 k-points, spin-polarised): 43 s on 16 vCPUs (AMD EPYC)."]}}